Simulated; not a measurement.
{"formula": "Pb2AcFeO6", "space_group": "R3", "property": "Bader charges", "method": {"name": "r²SCAN+U (U = 2.5 eV on Fe), with Bader's analysis of the density", "program": "our DFT code", "known_error": "In our tests on over 100 crystals, our DFT code's and VASP's mean charges of an element differed by 0.01 e in the median, and by about 0.3 e at most, in perchlorates, where our DFT code's match a calculation with all the electrons."}, "notes": ["Sites are numbered by element in the order of the structure's list, and are given only where an element's atoms differ by 0.05 e or more.", "A Bader charge is not an oxidation state: in a salt it's usually smaller, and in an alloy it also counts how the atoms share the space.", "Our own script averages the atoms' charges, and gives any maximum of the density on a bond between two like atoms of a non-metal or metalloid to those atoms.", "The values leave out spin–orbit coupling.", "The remaining notes are on the crystal's structure and ground state.", "In our tests on oxides, the gap in r²SCAN with a U missed measured ones by 0.5 eV on average, and was about as often too wide as too narrow.", "r²SCAN+U can choose the wrong magnetic order, or give one to a crystal that really has none."], "values": {"mean_charges_e": {"Pb": 1.69, "Fe": 1.92, "Ac": 2.28, "O": -1.26}, "charges_of_unlike_sites_e": {"Pb1": 2.05, "Pb2": 1.34}, "mean_basin_volumes_Å3": {"Pb": 18.0, "Fe": 8.2, "Ac": 22.0, "O": 14.5}}, "structure": {"cell": {"a": 5.71, "c": 16.256}, "sites": [["Pb", "3a", 0, 0, 0], ["Pb", "3a", 0, 0, 0.4696], ["Fe", "3a", 0, 0, 0.6893], ["Ac", "3a", 0, 0, 0.2113], ["O", "9b", 0.0385, 0.7364, 0.6056], ["O", "9b", 0.0669, 0.3346, 0.7532]], "relaxed_in": "r²SCAN+U (U = 2.5 eV on Fe)", "starting_structure": "a calculated one from the Alexandria database"}, "ground_state": {"method": "r²SCAN+U", "program": "our DFT code", "energy_above_hull_meV_per_atom": 163, "magnetic_order": "antiferromagnetic"}, "run_times": {"this_property": ["Our DFT code, r²SCAN+U single point with Bader charges (20 atoms, 200 k-points, spin-polarised): 3.3 min on 16 vCPUs (Intel Xeon)."]}}